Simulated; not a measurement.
{"formula": "KYSe2", "space_group": "R-3m", "property": "Bader charges", "method": {"name": "r²SCAN+rVV10, with Bader's analysis of the density", "program": "our DFT code", "known_error": "In our tests on over 100 crystals, our DFT code's and VASP's mean charges of an element differed by 0.01 e in the median, and by about 0.3 e at most, in perchlorates, where our DFT code's match a calculation with all the electrons."}, "notes": ["A Bader charge is not an oxidation state: in a salt it's usually smaller, and in an alloy it also counts how the atoms share the space.", "Our own script averages the atoms' charges, and gives any maximum of the density on a bond between two like atoms of a non-metal or metalloid to those atoms.", "The remaining notes are on the crystal's structure and ground state.", "The gap in r²SCAN+rVV10 is typically 20 to 30% too narrow, by our tests."], "structure": {"cell": {"a": 4.178, "c": 22.655}, "sites": [["K", "3a", 0, 0, 0], ["Y", "3b", 0, 0, 0.5], ["Se", "6c", 0, 0, 0.236]], "relaxed_in": "r²SCAN+rVV10", "starting_structure": "a calculated one, made by putting other elements into a structure from the Materials Project or the Crystallography Open Database and relaxing it with the learned potential PET-OMat"}, "values": {"mean_charges_e": {"K": 0.8, "Y": 1.98, "Se": -1.39}, "mean_basin_volumes_Å3": {"K": 21.2, "Y": 15.3, "Se": 38.9}}, "ground_state": {"method": "r²SCAN+rVV10", "program": "our DFT code", "energy_above_hull_meV_per_atom": 0, "magnetic_order": "none"}, "run_times": {"this_property": ["Our DFT code, r²SCAN+rVV10 single point with Bader charges (4 atoms, 392 k-points): 12 s on 4 vCPUs (Intel Xeon)."]}}